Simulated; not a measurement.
{"formula": "Ba3LaAg4", "space_group": "Pm", "property": "plasma frequency and Fermi velocity", "method": {"name": "r²SCAN", "program": "The DFT code and BoltzTraP2 26.3.1", "known_error": "In our tests on 28 metals, its plasma frequencies missed the measured ones by 13% in the median and were mostly too high, most of all in the magnets Fe and FeSn, at 1.7 and 2.6 times the measured."}, "notes": ["BoltzTraP2 interpolated the bands from 1554 irreducible k-points. The sums over the Fermi surface are at 300 K, without spin–orbit coupling. The plasma frequency is Drude's, unscreened. All electrons are taken to have one mean free path λ, which isn't calculated. Correlations that make electrons heavier are left out."], "structure": {"cell": {"a": 6.455, "b": 5.014, "c": 8.391, "beta": 93.07}, "sites": [["Ba", "1a", 0, 0, 0], ["Ba", "1a", 0.2241, 0, 0.493], ["Ba", "1b", 0.4981, 0.5, 0.8668], ["La", "1b", 0.7225, 0.5, 0.3607], ["Ag", "1a", 0.5097, 0, 0.1674], ["Ag", "1a", 0.7383, 0, 0.6208], ["Ag", "1b", 0.2436, 0.5, 0.2218], ["Ag", "1b", 0.9647, 0.5, 0.7013]], "relaxed_in": "r²SCAN", "starting_structure": "a calculated one from the Open Quantum Materials Database"}, "values": {"plasma_frequency_eV": 2.35, "rms_fermi_velocity_1e5_m_per_s": 2.87, "resistivity_times_mean_free_path_1e-16_ohm_m2": 27.9, "lowest_plasma_frequency_eV": 2.11, "highest_plasma_frequency_eV": 2.54, "resistivity_times_mean_free_path_along_best_axis_1e-16_ohm_m2": 24.0, "resistivity_times_mean_free_path_along_worst_axis_1e-16_ohm_m2": 33.5}, "ground_state": {"method": "r²SCAN", "program": "dft", "energy_above_hull_meV_per_atom": 37, "magnetic_order": "none"}, "notes_on_the_results": {"notes": ["The plasma frequency is 2.54 eV along b, 2.37 at 13° from [10−1] and 2.11 at 23° from the normal to the bc plane, with a root mean square of 2.35. On their own k-mesh, these sums have 0.87 states per eV and atom at the Fermi level.", "The resistivity times λ is 24.0 × 10⁻¹⁶ Ω m² along b, 27.6 at 18° from c and 33.5 at 18° from the normal to the bc plane, with a harmonic mean of 27.9."]}, "run_times": {"this_property": ["r²SCAN single point with band energies, 7 runs (8 atoms, 160 k-points): from 14 s (bands at 84 k-points) to 57 s (bands at 1,554 k-points) on 16 vCPUs (AMD EPYC), summing to 3.2 min.", "BoltzTraP2, band interpolation and Boltzmann transport, 4 runs (8 atoms, 6 bands): from 3 s (84 irreducible k-points) to 10 s (1,554 irreducible k-points) on 4 vCPUs (Intel Xeon), summing to 19 s.", "Together these used 53 vCPU-minutes."]}}